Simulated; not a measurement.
{"formula": "Sr2Ni3PtGe4", "space_group": "P-4m2", "property": "orbital make-up of the electronic states", "method": {"name": "r²SCAN, with Löwdin's projections of the states", "program": "our DFT code", "known_error": "In our tests on 61 crystals, our DFT code and VASP agreed within 0.05 eV on a centre and 1 point on a share nine times in ten, but another choice of orbitals often changes a share by 10 to 60% of itself, and typically moves a centre by 0.1 eV, or by 0.3 for an early metal's d and 0.7 for a metal's p."}, "notes": ["Our DFT code projects the states on free atoms' orbitals, made orthogonal by Löwdin's method, and our own script averages over energy, so counts and shares are approximate.", "A shell's centre is the mean energy of the middle 80% of its filled states, over all its element's atoms, and its marks are the means around their 10% and 90% points. Its count includes its share of the bonds, so a formally empty shell has one too.", "Energies are from the Fermi level, and states are counted down to −12 eV, or −17 for Ge 4s and Ge 4p. A shell may have gaps between its marks, so its centre is a mean and needn't be a level. Weight in a distant band can pull a mark far out, and the centre too.", "Densities of states are of both spins, and are converged to about 5%, except beside narrow peaks and in dips. Those at the Fermi level are averaged over about 0.1 eV, so beside a steep edge they take in its tail.", "The rest of the states lies in shells that aren't named, such as most elements' outer s, or in no orbital, as between the atoms. Most metals' empty p shells aren't projected on, so their neighbours' counts and shares take in part of that weight.", "The empty d shell of Sr is projected on for the shares, and not for the counts.", "The d shell of Sr is wide enough to take in part of the neighbours' states, so its weight at the Fermi level can be too high.", "These states are calculated without spin–orbit coupling, which would split Pt 5d."], "structure": {"cell": {"a": 4.217, "c": 9.997}, "sites": [["Sr", "2g", 0, 0.5, 0.2551], ["Ni", "1a", 0, 0, 0], ["Ni", "2g", 0, 0.5, 0.6198], ["Pt", "1b", 0.5, 0.5, 0], ["Ge", "1c", 0.5, 0.5, 0.5], ["Ge", "1d", 0, 0, 0.5], ["Ge", "2g", 0, 0.5, 0.868]], "relaxed_in": "r²SCAN", "starting_structure": "a calculated one from the Alexandria database"}, "values": {"filled_shells": {"Ni 3d": {"electrons_per_atom": 8.9, "centre_eV": -1.88, "lower_mark_eV": -3.1, "upper_mark_eV": -0.9}, "Pt 5d": {"electrons_per_atom": 9.0, "centre_eV": -3.92, "lower_mark_eV": -5.5, "upper_mark_eV": -1.8}, "Ge 4s": {"electrons_per_atom": 1.6, "centre_eV": -8.82, "lower_mark_eV": -10.6, "upper_mark_eV": -3.6}, "Ge 4p": {"electrons_per_atom": 3.2, "centre_eV": -3.18, "lower_mark_eV": -5.9, "upper_mark_eV": -0.6}}, "states_at_the_fermi_level_per_eV_per_atom": 0.52, "mean_states_per_eV_per_atom_in_ranges_from_the_fermi_level": {"−1.5 to 0 eV": 0.73, "−0.3 to 0 eV": 0.61, "0 to 0.3 eV": 0.48, "0 to 1.5 eV": 0.41}, "shares_at_the_fermi_level_percent": {"Ni 3d": 34, "Ge 4p": 32, "Sr 4d": 15, "Pt 5d": 9, "Ge 4s": 3, "the rest": 7}, "states_at_the_fermi_level_per_eV_per_atom_of_its_element": {"Sr 4d": 0.4, "Ni 3d": 0.59, "Pt 5d": 0.47, "Ge 4s": 0.037, "Ge 4p": 0.41}}, "ground_state": {"method": "r²SCAN", "program": "our DFT code", "energy_above_hull_meV_per_atom": 49, "magnetic_order": "none"}, "notes_on_the_results": {"notes": ["Within 1.5 eV of the Fermi level the density of states, per eV and atom and averaged over about 0.1 eV, is highest (1.48) at the lower end of that range. Within 1.5 eV of the Fermi level it is lowest (0.27) at +1.45 eV."]}, "run_times": {"this_property": ["Our DFT code, r²SCAN single point with density of states, 2 runs (10 atoms, 324 k-points, 1,792-point k-mesh for the density of states): 36 to 40 s each on 16 vCPUs (AMD EPYC).", "Of these, the runs added for the analysis of the shells (methods run: r²SCAN) used 9.6 vCPU-minutes.", "Of these, the runs added for the analysis of the Fermi level (methods run: r²SCAN) used 11 vCPU-minutes.", "A calculation may also rest on runs that weren't added for it."]}}